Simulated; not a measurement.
{"formula": "RbCuUTe3", "space_group": "Cmcm", "property": "magnetic ground state among collinear orders", "method": {"name": "r²SCAN+rVV10", "program": "dft", "known_error": "On compounds of Ce, Yb and the actinides in our tests, it told rightly whether a magnet has a net moment or is an antiferromagnet in 29 of 41, and gave moments to 30 of 43 that have no magnetic order. Its competing phases and elements may have used any of our builds. Put on one zero, their energies agreed within 0.13 meV per atom in nine of ten, but about one magnetic run in fifty ended in another state."}, "notes": ["The moments are spins alone, and a site's is that within a sphere whose radius is about 0.4 of its atom's shortest bond.", "A label such as Te1 counts that element's sites, in the structure's order.", "The values with spin–orbit coupling rest on a further run, with no atom moved and the spins started along c. All the others leave it out. A small change in an actinide's spin doesn't show that the coupling matters little.", "A partly filled 5f shell has several states in r²SCAN, and a calculation can end in one that is up to 0.1 eV per atom above the lowest, with another gap and another ranking of the magnetic orders.", "The moments on uranium are the spins alone, without the orbital moment, which opposes the spin and is usually as large or larger. The real moments on uranium, and their order, may be quite different, or they may vanish.", "With moments on an open 5f shell, the gap in r²SCAN+rVV10 was typically one to two thirds of HSE06's in our tests, both without spin–orbit coupling, which may narrow them."], "caution": "Some of these results are doubtful; see the notes after them.", "structure": {"cell": {"a": 4.335, "b": 15.924, "c": 11.436}, "sites": [["Rb", "4c", 0, 0.2558, 0.25], ["Cu", "4c", 0, 0.5346, 0.25], ["U", "4a", 0, 0, 0], ["Te", "4c", 0, 0.9376, 0.25], ["Te", "8f", 0, 0.3709, 0.5635]], "relaxed_in": "r²SCAN+rVV10", "starting_structure": "a calculated one from the Open Quantum Materials Database"}, "values": {"magnetic_order": "antiferromagnetic", "kind_of_order_is_decided_in_this_method": true, "net_moment_μB_per_formula_unit": 0.0, "site_moments_μB": {"U": [2.17, -2.17], "Te1": [0.05, -0.05]}, "with_spin_orbit": {"sizes_of_spin_moments_μB": {"U": 2.03}}, "without_it_on_the_same_k_points": {"sizes_of_spin_moments_μB": {"U": 2.17}}, "list_of_orders": [{"order": "the ground state's order (spins opposed in all of the U–U pairs at 4.34 Å, none at 5.72 Å and half at 8.25 Å)", "energy_meV_per_magnetic_atom": -7.1}, {"order": "spins opposed in all of the U–U pairs at 4.34 Å, half at 5.72 Å and half at 8.25 Å", "energy_meV_per_magnetic_atom": -3.6}, {"order": "spins opposed in none of the U–U pairs at 4.34 Å, none at 5.72 Å and all at 8.25 Å", "energy_meV_per_magnetic_atom": -0.6}, {"order": "spins opposed in all of the U–U pairs at 4.34 Å, all at 5.72 Å and half at 8.25 Å", "energy_meV_per_magnetic_atom": 0.0}, {"order": "parallel spins", "energy_meV_per_magnetic_atom": 0}]}, "ground_state": {"method": "r²SCAN+rVV10", "program": "dft", "energy_above_hull_meV_per_atom": 0}, "notes_on_the_results": {"notes": ["By their coarse meshes of k-points, the list's energies can be several meV off.", "Spins are opposed in all of the U–U pairs at 4.34 Å and in none at 5.72 Å. The spins form alternating (110) layers, 4.2 Å apart. The pairs that Te bridges at over 140° are U–Te–U at 5.72 Å (142°), all parallel.", "This is the lowest state found from ten collinear starts. The list's distances and energies, per U, are from rougher runs with fewer k-points, on the structure relaxed from parallel spins. With the full k-points, and relaxed only where that promised a gain, this state lies 7.0 meV per U below parallel spins. Relaxing this order promised next to no gain, so its structure is the one to which the parallel start relaxed. The list leaves out further states, from +0.9 up.", "The ground state's band edges weren't searched for again with spin–orbit coupling, so its gap with that may be too wide."]}}